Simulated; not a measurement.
{"formula": "MgCrTiS4", "space_group": "Imma", "property": "orbital make-up of the electronic states", "method": {"name": "r²SCAN, with Löwdin's projections of the states", "program": "our DFT code", "known_error": "In our tests on 61 crystals, our DFT code and VASP agreed within 0.05 eV on a centre and 1 point on a share nine times in ten, but another choice of orbitals often changes a share by 10 to 60% of itself, and typically moves a centre by 0.1 eV, or by 0.3 for an early metal's d and 0.7 for a metal's p."}, "notes": ["Our DFT code projects the states on free atoms' orbitals, made orthogonal by Löwdin's method, and our own script averages over energy, so counts and shares are approximate.", "A shell's centre is the mean energy of the middle 80% of its filled states, over all its element's atoms, and its marks are the means around their 10% and 90% points. Its count includes its share of the bonds, so a formally empty shell has one too.", "Energies are from the Fermi level, and states are counted down to −17 eV. A shell may have gaps between its marks, so its centre is a mean and needn't be a level. Weight in a distant band can pull a mark far out, and the centre too.", "Densities of states are of both spins, and are converged to about 5%, except beside narrow peaks and in dips. Those at the Fermi level are averaged over about 0.1 eV, so beside a steep edge they take in its tail.", "The rest of the states lies in shells that aren't named, such as most elements' outer s, or in no orbital, as between the atoms. Most metals' empty p shells aren't projected on, so their neighbours' counts and shares take in part of that weight.", "The remaining notes are on the crystal's structure and ground state.", "Without a U, r²SCAN can turn an insulating sulfide or selenide with moments into a metal, as r²SCAN did GaV₄S₈ in our tests, though most such metals had no gap in HSE06 either.", "r²SCAN can give a metal moments that are too large, or that the real one lacks, and can choose the wrong order."], "values": {"filled_shells": {"Cr 3d": {"electrons_per_atom": 4.6, "centre_eV": -3.11, "lower_mark_eV": -6.0, "upper_mark_eV": -1.8}, "Ti 3d": {"electrons_per_atom": 2.6, "centre_eV": -2.85, "lower_mark_eV": null, "upper_mark_eV": -0.1}, "S 3p": {"electrons_per_atom": 4.9, "centre_eV": -3.87, "lower_mark_eV": -5.6, "upper_mark_eV": -2.2}}, "states_at_the_fermi_level_per_eV_per_atom": 0.18, "mean_states_per_eV_per_atom_in_ranges_from_the_fermi_level": {"−1.5 to 0 eV": 0.11, "−0.3 to 0 eV": 0.41, "0 to 0.3 eV": 0.17, "0 to 1.5 eV": 0.53}, "shares_at_the_fermi_level_percent": {"Ti 3d": 78, "S 3p": 11, "Cr 3d": 6, "the rest": 4}, "states_at_the_fermi_level_per_eV_per_atom_of_its_element": {"Cr 3d": 0.08, "Ti 3d": 1.0, "S 3p": 0.035}}, "structure": {"cell": {"a": 7.221, "b": 7.317, "c": 10.313}, "sites": [["Mg", "4e", 0, 0.25, 0.6261], ["Cr", "4a", 0, 0, 0], ["Ti", "4c", 0.25, 0.25, 0.25], ["S", "8h", 0, 0.0175, 0.2363], ["S", "8i", 0.2245, 0.25, 0.0089]], "relaxed_in": "r²SCAN", "starting_structure": "a calculated one from the Materials Project"}, "ground_state": {"method": "r²SCAN", "program": "our DFT code", "energy_above_hull_meV_per_atom": 48, "magnetic_order": "ferromagnetic"}, "notes_on_the_results": {"notes": ["Part of Ti 3d lies far down, among the s bands, which pull its lower mark down to −7.7 eV, so that isn't given as a value.", "Within 1.5 eV of the Fermi level the density of states, per eV and atom and averaged over about 0.1 eV, is highest (0.87) at +1.25 eV. Unaveraged, it is under 0.002, as in a gap or a very light band, from about −1.27 to −0.62 eV."]}, "run_times": {"this_property": ["Our DFT code, r²SCAN single point with density of states (14 atoms, 7×7×7 k-mesh, 13×13×13 k-mesh for the density of states, spin-polarised): 1.8 min on 16 vCPUs (AMD EPYC)."]}}